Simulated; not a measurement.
{"formula": "NiPuF6", "space_group": "R-3", "property": "magnetic ground state among collinear orders", "method": {"name": "r²SCAN+U (U = 2.4 eV on Ni and 1 eV on Pu)", "program": "dft", "known_error": "On oxides and halides with a U in our tests, it told rightly whether a magnet has a net moment or is an antiferromagnet in 158 of 184, missed measured ordered moments by 0.3 μB on average, and gave an order to 10 of 11 that really have none."}, "notes": ["The moments are spins alone, and a site's is that within a sphere whose radius is about 0.4 of its atom's shortest bond.", "The values with spin–orbit coupling rest on a further run, with no atom moved and the spins started along c. All the others leave it out. A small change in an actinide's spin doesn't show that the coupling matters little.", "The moments on plutonium are the spins alone, without the orbital moment, which opposes the spin and is usually as large or larger. The real moments on plutonium, and their order, may be quite different, or they may vanish.", "In our tests on five chlorides and bromides, the gap in r²SCAN with a U was up to 1.5 eV too narrow. We have tested no fluoride, whose gap may be several eV too narrow."], "caution": "Some of these results are doubtful; see the notes after them.", "values": {"magnetic_order": "ferrimagnetic", "kind_of_order_is_decided_in_this_method": true, "net_moment_μB_per_formula_unit": 2.0, "magnetisation_T": 0.2, "site_moments_μB": {"Ni": -1.76, "Pu": 3.5}, "with_spin_orbit": {"sizes_of_spin_moments_μB": {"Ni": 1.75, "Pu": 3.34}, "net_spin_moment_μB_per_formula_unit": 1.84}, "without_it_on_the_same_k_points": {"sizes_of_spin_moments_μB": {"Ni": 1.76, "Pu": 3.5}, "net_spin_moment_μB_per_formula_unit": 2.0}, "list_of_orders": [{"order": "the ground state's order (spins opposed in all of the Ni–Pu pairs at 3.91 Å, none of the Ni–Ni pairs at 5.20 Å and none of the Pu–Pu pairs at 5.20 Å)", "energy_meV_per_magnetic_atom": -5.0}, {"order": "spins opposed in 2/3 of the Ni–Pu pairs at 3.91 Å, 2/3 of the Ni–Ni pairs at 5.20 Å and 2/3 of the Pu–Pu pairs at 5.20 Å", "energy_meV_per_magnetic_atom": -3.3}, {"order": "spins opposed in half of the Ni–Pu pairs at 3.91 Å, 2/3 of the Ni–Ni pairs at 5.20 Å and 2/3 of the Pu–Pu pairs at 5.20 Å", "energy_meV_per_magnetic_atom": -2.1}, {"order": "parallel spins", "energy_meV_per_magnetic_atom": 0}]}, "structure": {"cell": {"a": 5.201, "c": 15.064}, "sites": [["Ni", "3a", 0, 0, 0], ["Pu", "3b", 0, 0, 0.5], ["F", "18f", 0.0145, 0.3703, 0.7456]], "relaxed_in": "r²SCAN+U (U = 2.4 eV on Ni and 1 eV on Pu)", "starting_structure": "a calculated one from the Alexandria database"}, "ground_state": {"method": "r²SCAN+U", "program": "dft", "energy_above_hull_meV_per_atom": 61}, "notes_on_the_results": {"notes": ["By their coarse meshes of k-points, the list's energies can be several meV off.", "Spins are opposed in all of the Ni–Pu pairs at 3.91 Å and in none of the Ni–Ni pairs at 5.20 Å.", "This is the lowest state found from seven collinear starts. The list's distances and energies, per Ni or Pu atom, are from rougher runs with fewer k-points, on the structure relaxed from parallel spins. With the full k-points, and relaxed only where that promised a gain, this state lies 5.1 meV per Ni or Pu atom below parallel spins. Relaxing this order promised next to no gain, so its structure is the one to which the parallel start relaxed. The list leaves out further states, from −2.1 up.", "The electrons with a U may settle in several states, and this is the lowest that a search found in this cell."]}}